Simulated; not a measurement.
{"formula": "KTiHF6", "space_group": "P1", "property": "Bader charges", "method": {"name": "r²SCAN, with Bader's analysis of the density", "program": "our DFT code", "known_error": "In our tests on over 100 crystals, our DFT code's and VASP's mean charges of an element differed by 0.01 e in the median, and by about 0.3 e at most, in perchlorates, where our DFT code's match a calculation with all the electrons."}, "notes": ["Sites are numbered by element in the order of the structure's list, and are given only where an element's atoms differ by 0.05 e or more.", "A Bader charge is not an oxidation state: in a salt it's usually smaller, and in an alloy it also counts how the atoms share the space.", "Our own script averages the atoms' charges, and gives any maximum of the density on a bond between two like atoms of a non-metal or metalloid to those atoms.", "The remaining notes are on the crystal's structure and ground state.", "The gap of a halide in r²SCAN is typically 25 to 35% too narrow, by our tests."], "structure": {"cell": {"a": 4.824, "b": 5.071, "c": 5.7, "alpha": 87.22, "beta": 69.37, "gamma": 84.46}, "sites": [["K", "1a", 0, 0, 0], ["Ti", "1a", 0.278, 0.5525, 0.4083], ["H", "1a", 0.7026, 0.8073, 0.5626], ["F", "1a", 0.0254, 0.4183, 0.6986], ["F", "1a", 0.0992, 0.4507, 0.2022], ["F", "1a", 0.4422, 0.7387, 0.6234], ["F", "1a", 0.4649, 0.7983, 0.1693], ["F", "1a", 0.5556, 0.2844, 0.348], ["F", "1a", 0.9199, 0.8658, 0.5091]], "relaxed_in": "r²SCAN", "starting_structure": "a calculated one from the Alexandria database"}, "values": {"mean_charges_e": {"K": 0.93, "Ti": 2.52, "H": 0.75, "F": -0.7}, "charges_of_unlike_sites_e": {"F1": -0.68, "F2": -0.66, "F3": -0.75, "F4": -0.7, "F5": -0.63, "F6": -0.77}, "mean_basin_volumes_Å3": {"K": 19.5, "Ti": 6.7, "H": 0.9, "F": 16.0}}, "ground_state": {"method": "r²SCAN", "program": "our DFT code", "energy_above_hull_meV_per_atom": 30, "magnetic_order": "none"}, "notes_on_the_results": {"notes": ["The basins leave out 5% of the cell, where the density is under 0.001 electrons per bohr³.", "The remaining notes are on the crystal's structure and ground state.", "The crystal lies 30 meV per atom above another structure of this formula, one from OQMD in space group C2/c."]}, "run_times": {"this_property": ["Our DFT code, r²SCAN single point with Bader charges (9 atoms, 336 k-points): 9 s on 16 vCPUs (Intel Xeon)."]}}